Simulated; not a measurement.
{"formula": "Na2CaP2O7", "space_group": "P-1", "property": "infrared spectrum", "method": {"name": "r²SCAN, from the harmonic vibrations at Γ and the Born charges", "program": "dft", "known_error": "In our tests of r²SCAN on 200 measured infrared and Raman lines of 41 crystals, half of the frequencies were within 1.6% and nine in ten within 7%, soft ones worst, but no intensity was compared with a measurement."}, "notes": ["By symmetry, the optical modes are 36Ag, seen in Raman spectra alone; and 33Au, seen in infrared spectra alone.", "Only a few kinds of bond are examined in naming a mode's motion, so it may also stretch others.", "The lines are at their harmonic, transverse frequencies. Stability away from Γ wasn't calculated. Intensities are areas, averaged over directions and for a mole of the formula as it's written. A relative one has the largest as 100, and is null where symmetry forbids the line. Only the main shares of the kinetic energy are given.", "The remaining notes are on the crystal's structure and ground state.", "The gap in r²SCAN is typically 20 to 30% too narrow, by our tests."], "caution": "Some of these results are doubtful; see the notes after them.", "values": {"infrared_active_lines": 33, "strongest_line_cm-1": 1109, "its_intensity_km_per_mol": 1384, "total_intensity_km_per_mol": 6628, "highest_polar_longitudinal_frequency_cm-1": 1206, "lines": [{"frequency_cm-1": 68, "symmetry": "Ag", "relative_intensity": null, "raman_active": true, "kinetic_energy": "O 56%, Na 20%"}, {"frequency_cm-1": 82, "symmetry": "Ag", "relative_intensity": null, "raman_active": true, "kinetic_energy": "O 52%, P 29%", "motion": "shifts P₂O₇ groups"}, {"frequency_cm-1": 91, "symmetry": "Ag", "relative_intensity": null, "raman_active": true, "kinetic_energy": "O 48%, Na 31%, P 16%"}, {"frequency_cm-1": 98, "symmetry": "Au", "relative_intensity": 2, "raman_active": false, "kinetic_energy": "O 74%, Na 21%"}, {"frequency_cm-1": 106, "symmetry": "Ag", "relative_intensity": null, "raman_active": true, "kinetic_energy": "O 48%, Na 31%"}, {"frequency_cm-1": 106, "symmetry": "Au", "relative_intensity": 3, "raman_active": false, "kinetic_energy": "O 47%, Na 44%"}, {"frequency_cm-1": 118, "symmetry": "Au", "relative_intensity": 0, "raman_active": false, "kinetic_energy": "Na 75%, O 18%"}, {"frequency_cm-1": 125, "symmetry": "Ag", "relative_intensity": null, "raman_active": true, "kinetic_energy": "O 50%, Na 32%"}, {"frequency_cm-1": 129, "symmetry": "Ag", "relative_intensity": null, "raman_active": true, "kinetic_energy": "O 59%, Na 28%"}, {"frequency_cm-1": 134, "symmetry": "Ag", "relative_intensity": null, "raman_active": true, "kinetic_energy": "Na 65%, O 23%"}, {"frequency_cm-1": 139, "symmetry": "Au", "relative_intensity": 6, "raman_active": false, "kinetic_energy": "O 54%, Na 38%"}, {"frequency_cm-1": 141, "symmetry": "Ag", "relative_intensity": null, "raman_active": true, "kinetic_energy": "Na 39%, O 36%"}, {"frequency_cm-1": 151, "symmetry": "Au", "relative_intensity": 0, "raman_active": false, "kinetic_energy": "O 62%, Na 23%"}, {"frequency_cm-1": 153, "symmetry": "Ag", "relative_intensity": null, "raman_active": true, "kinetic_energy": "O 41%, Na 30%, P 16%"}, {"frequency_cm-1": 161, "symmetry": "Au", "relative_intensity": 1, "raman_active": false, "kinetic_energy": "Na 55%, O 33%"}, {"frequency_cm-1": 164, "symmetry": "Au", "relative_intensity": 7, "raman_active": false, "kinetic_energy": "O 69%, Na 22%"}, {"frequency_cm-1": 176, "symmetry": "Ag", "relative_intensity": null, "raman_active": true, "kinetic_energy": "O 46%, Na 44%"}, {"frequency_cm-1": 187, "symmetry": "Au", "relative_intensity": 4, "raman_active": false, "kinetic_energy": "Na 82%"}, {"frequency_cm-1": 189, "symmetry": "Ag", "relative_intensity": null, "raman_active": true, "kinetic_energy": "Na 53%, O 37%"}, {"frequency_cm-1": 197, "symmetry": "Au", "relative_intensity": 0, "raman_active": false, "kinetic_energy": "Na 46%, Ca 27%, O 24%"}, {"frequency_cm-1": 205, "symmetry": "Ag", "relative_intensity": null, "raman_active": true, "kinetic_energy": "O 44%, Na 24%, Ca 22%"}, {"frequency_cm-1": 211, "symmetry": "Ag", "relative_intensity": null, "raman_active": true, "kinetic_energy": "Na 54%, Ca 22%, O 21%"}, {"frequency_cm-1": 215, "symmetry": "Au", "relative_intensity": 2, "raman_active": false, "kinetic_energy": "O 41%, Na 39%"}, {"frequency_cm-1": 223, "symmetry": "Au", "relative_intensity": 6, "raman_active": false, "kinetic_energy": "O 60%, Ca 25%"}, {"frequency_cm-1": 229, "symmetry": "Ag", "relative_intensity": null, "raman_active": true, "kinetic_energy": "Ca 41%, O 33%, Na 20%"}, {"frequency_cm-1": 232, "symmetry": "Au", "relative_intensity": 18, "raman_active": false, "kinetic_energy": "O 44%, Ca 33%"}, {"frequency_cm-1": 238, "symmetry": "Ag", "relative_intensity": null, "raman_active": true, "kinetic_energy": "Na 47%, Ca 26%, O 22%"}, {"frequency_cm-1": 251, "symmetry": "Au", "relative_intensity": 22, "raman_active": false, "kinetic_energy": "Ca 41%, O 31%, Na 21%"}, {"frequency_cm-1": 258, "symmetry": "Ag", "relative_intensity": null, "raman_active": true, "kinetic_energy": "Na 42%, O 38%"}, {"frequency_cm-1": 268, "symmetry": "Au", "relative_intensity": 2, "raman_active": false, "kinetic_energy": "Na 44%, O 28%, Ca 24%"}, {"frequency_cm-1": 278, "symmetry": "Ag", "relative_intensity": null, "raman_active": true, "kinetic_energy": "O 46%, Ca 36%"}, {"frequency_cm-1": 285, "symmetry": "Ag", "relative_intensity": null, "raman_active": true, "kinetic_energy": "O 49%, Ca 36%"}, {"frequency_cm-1": 290, "symmetry": "Au", "relative_intensity": 15, "raman_active": false, "kinetic_energy": "Ca 57%, O 37%"}, {"frequency_cm-1": 342, "symmetry": "Au", "relative_intensity": 1, "raman_active": false, "kinetic_energy": "O 82%", "motion": "bends P₂O₇ groups"}, {"frequency_cm-1": 351, "symmetry": "Au", "relative_intensity": 0, "raman_active": false, "kinetic_energy": "O 86%", "motion": "bends P₂O₇ groups"}, {"frequency_cm-1": 354, "symmetry": "Ag", "relative_intensity": null, "raman_active": true, "kinetic_energy": "O 89%", "motion": "bends P₂O₇ groups"}, {"frequency_cm-1": 360, "symmetry": "Ag", "relative_intensity": null, "raman_active": true, "kinetic_energy": "O 80%, P 16%", "motion": "bends P₂O₇ groups"}, {"frequency_cm-1": 366, "symmetry": "Ag", "relative_intensity": null, "raman_active": true, "kinetic_energy": "O 85%", "motion": "bends P₂O₇ groups"}, {"frequency_cm-1": 375, "symmetry": "Au", "relative_intensity": 1, "raman_active": false, "kinetic_energy": "O 83%", "motion": "bends P₂O₇ groups"}, {"frequency_cm-1": 418, "symmetry": "Au", "relative_intensity": 3, "raman_active": false, "kinetic_energy": "O 98%", "motion": "bends P₂O₇ groups"}, {"frequency_cm-1": 430, "symmetry": "Ag", "relative_intensity": null, "raman_active": true, "kinetic_energy": "O 98%", "motion": "bends P₂O₇ groups"}, {"frequency_cm-1": 479, "symmetry": "Au", "relative_intensity": 6, "raman_active": false, "kinetic_energy": "O 91%", "motion": "bends P₂O₇ groups"}, {"frequency_cm-1": 482, "symmetry": "Ag", "relative_intensity": null, "raman_active": true, "kinetic_energy": "O 90%", "motion": "bends P₂O₇ groups"}, {"frequency_cm-1": 513, "symmetry": "Au", "relative_intensity": 40, "raman_active": false, "kinetic_energy": "O 63%, P 36%", "motion": "bends P₂O₇ groups"}, {"frequency_cm-1": 523, "symmetry": "Au", "relative_intensity": 7, "raman_active": false, "kinetic_energy": "O 72%, P 27%", "motion": "bends P₂O₇ groups"}, {"frequency_cm-1": 525, "symmetry": "Ag", "relative_intensity": null, "raman_active": true, "kinetic_energy": "O 76%, P 24%", "motion": "bends P₂O₇ groups"}, {"frequency_cm-1": 530, "symmetry": "Ag", "relative_intensity": null, "raman_active": true, "kinetic_energy": "O 77%, P 22%", "motion": "bends P₂O₇ groups"}, {"frequency_cm-1": 538, "symmetry": "Au", "relative_intensity": 6, "raman_active": false, "kinetic_energy": "O 73%, P 27%", "motion": "bends P₂O₇ groups"}, {"frequency_cm-1": 545, "symmetry": "Ag", "relative_intensity": null, "raman_active": true, "kinetic_energy": "O 62%, P 36%", "motion": "bends P₂O₇ groups"}, {"frequency_cm-1": 569, "symmetry": "Au", "relative_intensity": 5, "raman_active": false, "kinetic_energy": "O 78%, P 21%", "motion": "bends P₂O₇ groups"}, {"frequency_cm-1": 575, "symmetry": "Ag", "relative_intensity": null, "raman_active": true, "kinetic_energy": "O 78%, P 20%", "motion": "bends P₂O₇ groups"}, {"frequency_cm-1": 620, "symmetry": "Au", "relative_intensity": 0, "raman_active": false, "kinetic_energy": "O 73%, P 27%", "motion": "bends P₂O₇ groups"}, {"frequency_cm-1": 626, "symmetry": "Ag", "relative_intensity": null, "raman_active": true, "kinetic_energy": "O 74%, P 24%", "motion": "bends P₂O₇ groups"}, {"frequency_cm-1": 724, "symmetry": "Au", "relative_intensity": 10, "raman_active": false, "kinetic_energy": "O 55%, P 44%", "motion": "stretches P–O symmetrically"}, {"frequency_cm-1": 745, "symmetry": "Ag", "relative_intensity": null, "raman_active": true, "kinetic_energy": "O 59%, P 40%", "motion": "stretches P–O symmetrically"}, {"frequency_cm-1": 886, "symmetry": "Ag", "relative_intensity": null, "raman_active": true, "kinetic_energy": "O 79%, P 21%", "motion": "stretches P–O antisymmetrically"}, {"frequency_cm-1": 886, "symmetry": "Au", "relative_intensity": 83, "raman_active": false, "kinetic_energy": "O 80%, P 19%", "motion": "stretches P–O antisymmetrically"}, {"frequency_cm-1": 986, "symmetry": "Ag", "relative_intensity": null, "raman_active": true, "kinetic_energy": "O 99%", "motion": "stretches P–O"}, {"frequency_cm-1": 987, "symmetry": "Au", "relative_intensity": 2, "raman_active": false, "kinetic_energy": "O 99%", "motion": "stretches P–O"}, {"frequency_cm-1": 1026, "symmetry": "Au", "relative_intensity": 7, "raman_active": false, "kinetic_energy": "O 82%, P 18%", "motion": "stretches P–O symmetrically"}, {"frequency_cm-1": 1042, "symmetry": "Ag", "relative_intensity": null, "raman_active": true, "kinetic_energy": "O 80%, P 20%", "motion": "stretches P–O symmetrically"}, {"frequency_cm-1": 1105, "symmetry": "Au", "relative_intensity": 40, "raman_active": false, "kinetic_energy": "O 55%, P 45%", "motion": "stretches P–O antisymmetrically"}, {"frequency_cm-1": 1107, "symmetry": "Ag", "relative_intensity": null, "raman_active": true, "kinetic_energy": "O 56%, P 44%", "motion": "stretches P–O antisymmetrically"}, {"frequency_cm-1": 1109, "symmetry": "Ag", "relative_intensity": null, "raman_active": true, "kinetic_energy": "O 56%, P 44%", "motion": "stretches P–O antisymmetrically"}, {"frequency_cm-1": 1109, "symmetry": "Au", "relative_intensity": 100, "raman_active": false, "kinetic_energy": "O 55%, P 45%", "motion": "stretches P–O antisymmetrically"}, {"frequency_cm-1": 1122, "symmetry": "Ag", "relative_intensity": null, "raman_active": true, "kinetic_energy": "O 56%, P 44%", "motion": "stretches P–O antisymmetrically"}, {"frequency_cm-1": 1128, "symmetry": "Au", "relative_intensity": 60, "raman_active": false, "kinetic_energy": "O 56%, P 44%", "motion": "stretches P–O antisymmetrically"}, {"frequency_cm-1": 1154, "symmetry": "Ag", "relative_intensity": null, "raman_active": true, "kinetic_energy": "O 54%, P 46%", "motion": "stretches P–O antisymmetrically"}, {"frequency_cm-1": 1167, "symmetry": "Au", "relative_intensity": 17, "raman_active": false, "kinetic_energy": "O 58%, P 42%", "motion": "stretches P–O antisymmetrically"}]}, "structure": {"cell": {"a": 5.393, "b": 7.084, "c": 8.847, "alpha": 68.86, "beta": 89.38, "gamma": 89.13}, "sites": [["Na", "2i", 0.2366, 0.3695, 0.0524], ["Na", "2i", 0.27, 0.2948, 0.4844], ["Ca", "2i", 0.2339, 0.7499, 0.2172], ["P", "2i", 0.2474, 0.6179, 0.6727], ["P", "2i", 0.2914, 0.9286, 0.8102], ["O", "2i", 0.0113, 0.4473, 0.2618], ["O", "2i", 0.1592, 0.1323, 0.7488], ["O", "2i", 0.1656, 0.7695, 0.9535], ["O", "2i", 0.2722, 0.8531, 0.6563], ["O", "2i", 0.2825, 0.6294, 0.4989], ["O", "2i", 0.4329, 0.0546, 0.1639], ["O", "2i", 0.4554, 0.5021, 0.7845]], "relaxed_in": "r²SCAN", "starting_structure": "a measured one from the Crystallography Open Database"}, "ground_state": {"method": "r²SCAN", "program": "dft", "energy_above_hull_meV_per_atom": 1, "magnetic_order": "none"}, "notes_on_the_results": {"notes": ["The second strongest line, at 886 cm⁻¹, is 83% as strong as the strongest, so a small error could make them change places.", "The Born charges, as means over directions and each element's atoms, are 1.10 for Na, 2.48 for Ca, 3.28 for P and −1.60 for O. A line's dipole needn't follow from the mean Born charges, since their principal values run from −3.09 to −0.89 for O."]}, "run_times": {"this_property": ["r²SCAN DFPT Γ-point phonons, permittivity and Born charges with their ground state (24 atoms, 36 k-points, further k-points of its own for the field's response): 33 s on 16 vCPUs (AMD EPYC)."]}}